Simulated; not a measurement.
{"formula": "NbNiAl", "space_group": "Imma", "property": "orbital make-up of the electronic states", "method": {"name": "r²SCAN, with Löwdin's projections of the states", "program": "our DFT code", "known_error": "In our tests on 61 crystals, our DFT code and VASP agreed within 0.05 eV on a centre and 1 point on a share nine times in ten, but another choice of orbitals often changes a share by 10 to 60% of itself, and typically moves a centre by 0.1 eV, or by 0.3 for an early metal's d and 0.7 for a metal's p."}, "notes": ["Our DFT code projects the states on free atoms' orbitals, made orthogonal by Löwdin's method, and our own script averages over energy, so counts and shares are approximate.", "A shell's centre is the mean energy of the middle 80% of its filled states, over all its element's atoms, and its marks are the means around their 10% and 90% points. Its count includes its share of the bonds, so a formally empty shell has one too.", "Energies are from the Fermi level, and states are counted down to −12 eV, or −17 for Nb 4d and Al 3p. A shell may have gaps between its marks, so its centre is a mean and needn't be a level. Weight in a distant band can pull a mark far out, and the centre too.", "Densities of states are of both spins, and are converged to about 5%, except beside narrow peaks and in dips. Those at the Fermi level are averaged over about 0.1 eV, so beside a steep edge they take in its tail.", "The rest of the states lies in shells that aren't named, such as most elements' outer s, or in no orbital, as between the atoms. Most metals' empty p shells aren't projected on, so their neighbours' counts and shares take in part of that weight."], "caution": "The crystal's structure or ground state is in some doubt; see the notes after the results.", "structure": {"cell": {"a": 4.885, "b": 5.025, "c": 6.84}, "sites": [["Nb", "4e", 0, 0.25, 0.6247], ["Ni", "4c", 0.25, 0.25, 0.25], ["Al", "4a", 0, 0, 0]], "relaxed_in": "r²SCAN", "starting_structure": "a calculated one from the Alexandria database"}, "values": {"filled_shells": {"Nb 4d": {"electrons_per_atom": 4.3, "centre_eV": -1.99, "lower_mark_eV": -4.8, "upper_mark_eV": -0.4}, "Ni 3d": {"electrons_per_atom": 8.8, "centre_eV": -2.3, "lower_mark_eV": -3.6, "upper_mark_eV": -1.0}, "Al 3p": {"electrons_per_atom": 2.4, "centre_eV": -3.47, "lower_mark_eV": -6.8, "upper_mark_eV": -0.9}}, "states_at_the_fermi_level_per_eV_per_atom": 0.53, "mean_states_per_eV_per_atom_in_ranges_from_the_fermi_level": {"−1.5 to 0 eV": 1.05, "−0.3 to 0 eV": 0.56, "0 to 0.3 eV": 0.81, "0 to 1.5 eV": 0.55}, "shares_at_the_fermi_level_percent": {"Nb 4d": 54, "Ni 3d": 29, "Al 3p": 9, "the rest": 8}, "states_at_the_fermi_level_per_eV_per_atom_of_its_element": {"Nb 4d": 0.86, "Ni 3d": 0.46, "Al 3p": 0.14}}, "ground_state": {"method": "r²SCAN", "program": "our DFT code", "energy_above_hull_meV_per_atom": 0, "magnetic_order": "antiferromagnetic"}, "notes_on_the_results": {"notes": ["Within 1.5 eV of the Fermi level the density of states, per eV and atom and averaged over about 0.1 eV, is highest (1.46) at −1.30 eV. Within 1.5 eV of the Fermi level it is lowest (0.30) at +1.10 eV.", "The remaining notes are on the crystal's structure and ground state.", "DFT often gives a metal weak moments that the real one lacks, so this one's may not be real."]}, "run_times": {"this_property": ["Our DFT code, r²SCAN single point with density of states (12 atoms, 245 k-points, 1,820-point k-mesh for the density of states, spin-polarised): 40 s on 16 vCPUs (AMD EPYC)."]}}